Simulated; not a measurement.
{"formula": "BaPuO2(TeO3)2", "space_group": "C2/m", "property": "orbital make-up of the electronic states", "method": {"name": "r²SCAN+rVV10, with Löwdin's projections of the states", "program": "our DFT code", "known_error": "In our tests on 61 crystals, our DFT code and VASP agreed within 0.05 eV on a centre and 1 point on a share nine times in ten, but another choice of orbitals often changes a share by 10 to 60% of itself, and typically moves a centre by 0.1 eV, or by 0.3 for an early metal's d and 0.7 for a metal's p."}, "notes": ["Our DFT code projects the states on free atoms' orbitals, made orthogonal by Löwdin's method, and our own script averages over energy, so counts and shares are approximate.", "A shell's centre is the mean energy of the middle 80% of its filled states, over all its element's atoms, and its marks are the means around their 10% and 90% points. Its count includes its share of the bonds, so a formally empty shell has one too.", "What a shell has below the lowest energy that is counted, as in the 2s bands of N, O and F, is left out, so its count can be short.", "Energies are from the valence-band top, and states are counted down to −12 eV, or −17 for Ba 5p and Te 5s. A shell may have gaps between its marks, so its centre is a mean and needn't be a level. Weight in a distant band can pull a mark far out, and the centre too.", "In reality the 5f states of Pu are much changed by spin–orbit coupling and by correlation, which are left out, so their figures are only a rough guide.", "The shares of the highest filled and the lowest empty state are means over any states that are degenerate with them. Those within 0.3 eV can differ, since a flatter band nearby can outweigh that state.", "The rest of the states lies in shells that aren't named, such as most elements' outer s, or in no orbital, as between the atoms. Most metals' empty p shells aren't projected on, so their neighbours' counts and shares take in part of that weight.", "The empty d shell of Ba is projected on for the shares, and not for the counts.", "The d shells of Ba and Pu are wide enough to take in part of the neighbours' states, so their weight in the filled states can be too high.", "These states are calculated without spin–orbit coupling, which would split Ba 5p and Te 5p.", "The remaining notes are on the crystal's structure and ground state.", "A partly filled 5f shell has several states in r²SCAN, and a calculation can end in one that is up to 0.1 eV per atom above the lowest, with another gap and another ranking of the magnetic orders.", "r²SCAN puts the filled 5f levels of plutonium too high and the empty ones too low, so the real gap may be much wider than r²SCAN's, as it was by 1.5 to 2 eV in our tests of three dioxides.", "With spin–orbit coupling a gap in r²SCAN+rVV10 is usually too narrow, so it needn't be nearer the real one than the gap without.", "r²SCAN+rVV10 can choose the wrong magnetic order, or give one to a crystal that really has none."], "caution": "The crystal's structure or ground state is in some doubt; see the notes after the results.", "structure": {"cell": {"a": 13.401, "b": 5.672, "c": 5.662, "beta": 111.39}, "sites": [["Ba", "2a", 0, 0, 0], ["Pu", "2d", 0, 0.5, 0.5], ["Te", "4i", 0.2142, 0, 0.713], ["O", "4i", 0.1854, 0, 0.3702], ["O", "4i", 0.4383, 0, 0.7314], ["O", "8j", 0.1146, 0.2309, 0.7356]], "relaxed_in": "r²SCAN+rVV10", "starting_structure": "a calculated one from the Alexandria database"}, "values": {"filled_shells": {"Ba 5p": {"electrons_per_atom": 5.9, "centre_eV": -10.65, "lower_mark_eV": -10.8, "upper_mark_eV": -9.2}, "Pu 6d": {"electrons_per_atom": 1.6, "centre_eV": -3.85, "lower_mark_eV": -6.0, "upper_mark_eV": -1.9}, "Pu 5f": {"electrons_per_atom": 4.8, "centre_eV": -1.69, "lower_mark_eV": -3.7, "upper_mark_eV": -0.1}, "Te 5s": {"electrons_per_atom": 1.3, "centre_eV": -7.91, "lower_mark_eV": -9.8, "upper_mark_eV": -1.1}, "Te 5p": {"electrons_per_atom": 1.9, "centre_eV": -3.89, "lower_mark_eV": -5.3, "upper_mark_eV": -1.2}, "O 2p": {"electrons_per_atom": 4.8, "centre_eV": -2.55, "lower_mark_eV": -5.0, "upper_mark_eV": -0.9}}, "shares_within_0.3_eV_of_the_valence_band_top_percent": {"Pu 5f": 67, "O 2p": 24, "Te 5p": 4, "Te 5s": 1, "the rest": 3}, "shares_within_0.3_eV_of_the_conduction_band_bottom_percent": {"Pu 5f": 83, "O 2p": 13, "Te 5p": 1, "the rest": 3}, "shares_of_the_highest_filled_state_percent": {"Pu 5f": 76, "O 2p": 21, "the rest": 3}, "shares_of_the_lowest_empty_state_percent": {"Pu 5f": 88, "O 2p": 7, "Ba 5d": 1, "Te 5p": 1, "the rest": 3}, "other_spins_edge_below_the_valence_band_top_eV": 0.31, "other_spins_edge_above_the_conduction_band_bottom_eV": 0.46, "top_and_bottom_have_opposite_spins": false}, "ground_state": {"method": "r²SCAN+rVV10", "program": "our DFT code", "energy_above_hull_meV_per_atom": 109, "magnetic_order": "ferromagnetic", "kind_of_order_is_decided_in_this_method": false}, "notes_on_the_results": {"notes": ["The highest energy at which Ba 5p holds most of the states is −10.51 eV, and the next band begins 0.95 eV above that.", "The remaining notes are on the crystal's structure and ground state.", "The ground state's moments on plutonium are the spins alone, without the orbital moments that spin–orbit coupling brings. The real moments on plutonium, and their order, may be quite different, or they may vanish.", "The magnetic order is undecided, since the lowest states are too close to rank with confidence."]}, "run_times": {"this_property": ["Our DFT code, r²SCAN+rVV10 single point with density of states, 2 runs (12 atoms, 5×5×5 k-mesh, 11×11×11 k-mesh for the density of states, spin-polarised): 2.2 to 2.5 min each on 16 vCPUs (Intel Xeon).", "Of these, the runs added for the analysis of the shells (methods run: r²SCAN+rVV10) used 35 vCPU-minutes.", "Of these, the runs added for the analysis of the band edges (methods run: r²SCAN+rVV10) used 39 vCPU-minutes.", "A calculation may also rest on runs that weren't added for it."]}}